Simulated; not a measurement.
{"formula": "Pd6Ge2As", "space_group": "P-62m", "property": "Bader charges", "method": {"name": "r²SCAN, with Bader's analysis of the density", "program": "our DFT code", "known_error": "In our tests on over 100 crystals, our DFT code's and VASP's mean charges of an element differed by 0.01 e in the median, and by about 0.3 e at most, in perchlorates, where our DFT code's match a calculation with all the electrons."}, "notes": ["Sites are numbered by element in the order of the structure's list, and are given only where an element's atoms differ by 0.05 e or more.", "A Bader charge is not an oxidation state: in a salt it's usually smaller, and in an alloy it also counts how the atoms share the space.", "Our own script averages the atoms' charges, and gives any maximum of the density on a bond between two like atoms of a non-metal or metalloid to those atoms.", "Electrons between the atoms, as in an electride, count as an atom's unless the density has a maximum there."], "values": {"mean_charges_e": {"Pd": -0.15, "Ge": 0.43, "As": 0.07}, "charges_of_unlike_sites_e": {"Pd1": -0.19, "Pd2": -0.12}, "mean_basin_volumes_Å3": {"Pd": 16.0, "Ge": 13.5, "As": 13.9}}, "structure": {"cell": {"a": 6.71, "c": 3.506}, "sites": [["Pd", "3f", 0.2713, 0, 0], ["Pd", "3g", 0.6079, 0, 0.5], ["Ge", "2c", "1/3", "2/3", 0], ["As", "1b", 0, 0, 0.5]], "relaxed_in": "r²SCAN", "starting_structure": "a calculated one from the Alexandria database"}, "ground_state": {"method": "r²SCAN", "program": "our DFT code", "energy_above_hull_meV_per_atom": 5, "magnetic_order": "none"}, "run_times": {"this_property": ["Our DFT code, r²SCAN single point with Bader charges (9 atoms, 896 k-points): 30 s on 4 vCPUs (AMD EPYC)."]}}